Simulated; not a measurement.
{"material": "amorphous Ge₃₈S₃₈Te₂₄", "nominal_atomic_percent": {"Ge": 38.0, "S": 38.0, "Te": 24.0}, "how_its_cells_were_made": "A learned potential (a NEP) cooled 6 melts of about 100 atoms (starting temperature 1200 K) at 0.7 K/ps, under 0.3 GPa, and another, PET-MAD, annealed them. VASP, in r²SCAN+rVV10 without spin, then relaxed each glass's atoms and volume at 0 K. The melts were cooled under a load, which was chosen to bring six trial glasses near their measured densities. So fast a quench leaves more disorder than a real glass has, and the composition may really crystallise or unmix.", "cell": "Number 1 of 6. One cell's values scatter about the glass's.", "atoms_in_the_cell": {"Ge": 38, "S": 38, "Te": 24}, "structure": {"method": "A learned potential's quench, last relaxed in r²SCAN+rVV10 by our DFT code.", "cubic_cell_side_angstrom": 14.323, "positions_angstrom": {"Ge": [[13.67, 7.99, 7.66], [6.13, 7.61, 9.27], [2.49, 7.48, 8.01], [13.29, 4.41, 8.15], [6.49, 1.48, 8.25], [3.34, 8.54, 0.59], [12.05, 3.33, 4.01], [6.81, 10.9, 10.58], [3.4, 4.76, 13.56], [0.58, 4.47, 6.15], [5.07, 9.54, 12.07], [13.02, 10.54, 8.24], [7.68, 1.77, 1.8], [8.89, 0.38, 5.21], [12.26, 1.55, 10.0], [0.36, 12.26, 10.48], [11.29, 11.37, 11.82], [4.73, 3.75, 10.19], [7.86, 8.37, 3.56], [11.23, 8.49, 13.43], [14.28, 5.88, 14.23], [12.14, 0.24, 12.07], [10.8, 8.32, 5.94], [14.17, 8.95, 1.08], [2.44, 1.58, 5.85], [9.01, 8.03, 10.81], [5.16, 12.99, 12.34], [7.97, 10.5, 6.37], [2.59, 9.96, 9.12], [2.01, 0.44, 2.58], [4.79, 0.0, 0.56], [1.83, 13.23, 7.54], [5.7, 6.92, 11.73], [11.04, 2.0, 0.71], [8.34, 2.8, 5.36], [12.19, 0.78, 3.58], [11.09, 8.66, 2.5], [9.88, 2.83, 8.74]], "S": [[4.74, 1.4, 9.58], [13.47, 8.73, 13.28], [12.99, 12.79, 9.13], [7.64, 7.96, 12.54], [10.17, 10.38, 13.62], [3.61, 14.11, 6.52], [2.64, 3.55, 6.82], [11.93, 3.77, 1.71], [12.76, 10.15, 2.29], [11.02, 7.32, 11.51], [12.28, 2.16, 13.19], [2.96, 3.56, 11.79], [11.0, 0.94, 8.28], [2.19, 13.37, 9.72], [3.1, 1.96, 3.79], [5.5, 2.01, 1.23], [7.95, 2.37, 9.73], [3.45, 13.18, 1.97], [9.4, 10.01, 2.92], [6.33, 12.86, 14.28], [11.59, 7.04, 7.61], [8.51, 8.17, 5.96], [10.75, 7.19, 0.84], [11.32, 0.02, 1.65], [11.02, 13.98, 5.22], [6.67, 13.14, 10.71], [1.76, 10.1, 1.02], [5.25, 9.52, 0.1], [0.71, 10.06, 10.53], [11.15, 3.51, 10.44], [10.25, 13.46, 12.18], [0.1, 6.95, 1.95], [3.89, 0.41, 12.87], [8.3, 6.86, 9.06], [3.69, 11.38, 11.95], [8.92, 2.04, 14.26], [11.42, 7.16, 4.13], [0.07, 3.64, 4.13]], "Te": [[9.84, 4.41, 6.72], [11.51, 10.79, 5.98], [3.86, 9.11, 4.46], [1.22, 10.82, 6.83], [1.22, 7.01, 5.67], [5.93, 2.92, 6.19], [1.04, 1.65, 0.5], [0.44, 6.27, 9.47], [7.71, 13.85, 3.09], [2.28, 7.1, 12.95], [0.35, 2.23, 9.15], [7.71, 13.62, 7.31], [0.11, 13.47, 3.91], [14.15, 13.08, 12.87], [9.36, 10.49, 9.87], [5.87, 10.15, 8.13], [6.88, 4.15, 11.97], [4.74, 6.24, 7.52], [6.25, 10.56, 4.14], [8.26, 3.95, 3.08], [4.1, 7.1, 2.67], [5.86, 5.29, 14.28], [0.02, 0.69, 6.61], [1.82, 4.16, 1.3]]}}, "density": {"method": "The volume that VASP's r²SCAN+rVV10 gave after the learned potential's quench.", "known_error": "It was about 4% under the measured density in 32 chalcogenide glasses and films.", "g_per_cm3": 3.98}, "thermal_conductivity": {"method": "Calculated by the harmonic theory of Allen and Feldman, in r²SCAN+rVV10 without spin, by our plane-wave PAW DFT code. That relaxed the cell's atoms again at its volume, to 0.003 eV/Å, and found its force constants by perturbation theory, at 300 eV and Γ. They were interpolated to 4×4×4 wavevectors, with the long-ranged forces of the Born charges. A mode's diffusivity sums its couplings to the others by the heat flux, and we gave that sum's delta function a Gaussian's standard deviation of 0.47 meV, which is four spacings of the lower half of the modes. The modes have Bose–Einstein statistics, and the structure is frozen at every temperature. Anharmonicity, the long free paths of sound waves, any electrons' heat and a film's interfaces are left out.", "known_error": "It usually reads low, and it failed its check on changes. For about 35 chalcogenide glasses and films at room temperature, it gave a median of about 0.75 of the measured value, and 0.6 to 1.15 for eight in ten. Most bulk selenides read about 0.7, as did Ge₂Sb₂Te₅, the best-measured film, while one laboratory's films and two Te-rich glasses mostly read high. It followed the changes among bulk Ge–Ga–Se glasses, but among like tellurides it did worse than assuming none. Other temperatures are unchecked, and many such glasses soften or crystallise below 600 K.", "at_300_k_w_per_m_k": 0.156, "along_x_y_and_z_at_300_k_w_per_m_k": [0.166, 0.135, 0.168], "by_temperature_w_per_m_k": {"100 K": 0.135, "150 K": 0.146, "200 K": 0.152, "250 K": 0.155, "300 K": 0.156, "400 K": 0.158, "500 K": 0.159, "600 K": 0.16}}, "dielectric_response": {"method": "Perturbation theory in r²SCAN+rVV10 by our DFT code, on one shifted k-point, with the ions' part from the harmonic modes at Γ. One soft mode can dominate that part in a cell.", "known_error": "These weren't checked against measurements, and defect levels in a quenched cell's gap can inflate them. In 99 chalcogenide cells the electronic constant was a median 6% above that of a method in VASP, and the static one 9%. In this cell, the program warned that the k-points may be too few for this response.", "electronic_dielectric_constant": 7.99, "static_dielectric_constant": 12.3, "mean_born_charges_e": {"Ge": 2.22, "S": -1.7, "Te": -0.82}}, "run_times": ["r²SCAN+rVV10 relaxation, perturbation theory with a field and Allen–Feldman sums in our DFT code (100 atoms): 761 s on 16 vCPUs (AMD EPYC)."]}